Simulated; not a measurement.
{"formula": "Lu", "space_group": "R-3m", "property": "relaxed structure and formation energy", "method": {"name": "r²SCAN", "program": "dft", "known_error": "On elements in our tests, it missed measured volumes by 1.5% on average. Its competing phases and elements may have used any of our builds. Put on one zero, their energies agreed within 0.13 meV per atom in nine of ten, but about one magnetic run in fifty ended in another state."}, "notes": ["A learned potential took the relaxation's first steps, and DFT finished it. No distortion of lower symmetry was looked for, except any that an order of spins or orbitals brings, so the crystal may be unstable against one.", "The hull is built from a list of measured and predicted phases of these elements, in the same method. Most of those were relaxed by a learned potential and then loosely by DFT, which in a few left the potential's cell as it was.", "The states at the Fermi level are averaged over about 0.1 eV.", "A label such as Lu1 counts that element's sites, in the structure's order.", "A real form can lie above another if it is made at high pressure or temperature. DFT can also misrank two forms, as r²SCAN puts rutile above anatase, and hcp Co above bcc.", "r²SCAN can give a metal moments that are too large, or that the real one lacks, and can choose the wrong order."], "structure": {"cell": {"a": 3.466, "c": 25.128}, "sites": [["Lu", "3a", 0, 0, 0], ["Lu", "6c", 0, 0, 0.2221]], "relaxed_in": "r²SCAN", "before_relaxation": {"source": "a calculated one from the Materials Project", "space_group": "R-3m", "cell": {"a": 3.481, "c": 25.455}, "sites": [["Lu", "3a", 0, 0, 0], ["Lu", "6c", 0, 0, 0.2217]]}}, "values": {"formation_energy_eV_per_atom": 0.014, "energy_above_hull_meV_per_atom": 14, "cohesive_energy_eV_per_atom": 4.32, "band_gap_eV": 0.0, "states_at_fermi_level_per_eV_per_atom": 0.69, "unenhanced_sommerfeld_coefficient_mJ_per_K2_per_mol_of_atoms": 1.63, "density_g_per_cm3": 10.0, "volume_Å3_per_atom": 29.04, "magnetic_order": "antiferromagnetic", "kind_of_order_is_decided_in_this_method": true, "net_moment_μB_per_formula_unit": 0.0, "dimensions_of_bonding": 3, "is_polar": false, "nearest_neighbours_Å": {"Lu–Lu": 3.43}, "neighbours": {"Lu1": "12 Lu (6 at 3.44 and 6 at 3.47 Å) [cuboctahedron]", "Lu2": "12 Lu (3 at 3.43, 3 at 3.44 and 6 at 3.47 Å) [anticuboctahedron]"}}, "measured": ["Measured on Lu (P63/mmc): Sommerfeld coefficient 8.19 mJ/(K²·mol of atoms).", "Measured on Lu (P63/mmc): Sommerfeld coefficient 8.19 mJ/(K² mol of atoms).", "Measured on Lu (P63/mmc): Sommerfeld coefficient 8.3 mJ/(K²·mol of atoms).", "Measured on Lu (P63/mmc): band gap 0 eV (a metal, no gap).", "Measured on Lu (phase not stated): band gap 0 eV (metallic, no gap).", "Measured on Lu (hcp, P63/mmc): cohesive energy 4.4 eV per atom (298 K).", "Measured on Lu (P63/mmc): cohesive energy 102.2 kcal/mol.", "Measured on Lu (hexagonal, P63/mmc): cohesive energy 427.8 kJ/mol (298 K, heat of sublimation).", "Measured on Lu (phase not stated): density 9840 kg/m³ (polycrystal, 100 K).", "Measured on Lu (hcp, P63/mmc): density 9.85 g/cm³ (293 K).", "Measured on Lu (hexagonal, P63/mmc): density 9842 kg/m³, or 9.842 g/cm³.", "Measured on Lu (P63/mmc): volume 29.69 Å³/atom (diffraction).", "Measured on Lu (P63/mmc): volume 29.50 Å³/atom (diffraction)."], "notes_on_the_results": {"notes": ["The formation energy is relative to hcp Lu (ferromagnetic in r²SCAN, unlike the real metal; the moments lower that metal by about 25 meV per Lu atom).", "Another structure of this formula, a measured one (COD 1538083) in space group P6_3/mmc, lies 14 meV per atom below the crystal. That structure has a formation energy of 0.000 eV per atom and 29.3 Å³ per atom, and is listed with 2 atoms in its primitive cell. On its own mesh of k-points, that structure's gap is zero in r²SCAN.", "The relaxed crystal is itself among the listed phases, one from the Materials Project, and the Materials Project or the COD lists a sample in its space group."]}, "run_times": {"relaxation_and_ground_state": ["r²SCAN single point, 9 runs: from 6 s (3 atoms, 432 k-points, light settings) to 35 s (6 atoms, 216 k-points, spin-polarised, light settings) on 4 vCPUs (AMD EPYC), summing to 2.1 min.", "r²SCAN relaxation, 2 runs (3 atoms, spin-polarised): 31 s (512 k-points, 4 steps) and 36 s (578 k-points, 5 steps) on 4 vCPUs (AMD EPYC).", "r²SCAN relaxation, 2 runs (3 atoms, 2,700 k-points, spin-polarised, 4 steps): 31 to 34 s each on 16 vCPUs (AMD EPYC).", "r²SCAN single point with band energies (3 atoms, 2,700 k-points, bands at 267 k-points, spin-polarised): 32 s on 16 vCPUs (AMD EPYC).", "Together these used 39 vCPU-minutes."]}}